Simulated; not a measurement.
{"formula": "Ba3CeRu2O9", "space_group": "P6_3/mmc", "property": "phonon spectrum", "method": {"name": "harmonic phonons by finite displacements in r²SCAN", "program": "Our DFT code for the forces and phonopy 4.13 for the interpolation, with our own scripts for the force constants and sums", "known_error": "In our tests of r²SCAN, 11 of 136 crystals with a measured structure had an imaginary mode, and in 7 crystals whose lowest mode was at 20i to 73i cm⁻¹, VASP's lay within 9 cm⁻¹ of it."}, "notes": ["The force constants are from frozen waves at 8 distinct wavevectors, on a superlattice that is at least 11 Å across.", "In its magnetic state the force constants repeat in a cell 2 times the primitive one, in which modes are counted.", "The modes are counted in a larger cell than the crystal's primitive one, and each wave holds several of the crystal's own. So Γ, the zone's boundary and a wave that doubles the cell are here the larger cell's, and no frequency counts as the crystal's value at one of those.", "A negative frequency is an imaginary one.", "Wavevectors q are in the reciprocal axes of the conventional cell.", "The remaining notes are on the crystal's structure and ground state.", "r²SCAN can choose the wrong magnetic order, or give one to a crystal that really has none."], "caution": "Some of these results are doubtful; see the notes after them.", "structure": {"cell": {"a": 5.907, "c": 14.654}, "sites": [["Ba", "2b", 0, 0, 0.25], ["Ba", "4f", "1/3", "2/3", 0.1002], ["Ce", "2a", 0, 0, 0], ["Ru", "4f", "1/3", "2/3", 0.6658], ["O", "6h", 0.5096, 0.0192, 0.25], ["O", "12k", 0.1756, 0.3512, 0.5886]], "relaxed_in": "r²SCAN", "starting_structure": "a measured one from the Crystallography Open Database"}, "values": {"has_imaginary_modes": true, "most_imaginary_frequency_cm-1": -507, "most_imaginary_at": "Γ, in the larger cell", "highest_frequency_cm-1": 720, "dispersion_in_the_larger_cell_cm-1": {"(ζ, 0, 0)": {"ζ = 0": [-507, -183, -124, 0, 0, 0, 37, 42, 49, 53, 58, 59, 60, 61, 62, 62, 63, "…", 615, 693, 700, 715, 720], "ζ = 1/4*": [-333, -84, 38, 40, 45, 52, 55, 57, 58, 60, 61, 61, 66, 66, 66, "…", 611, 693, 700, 705, 711], "ζ = 1/2": [49, 49, 52, 52, 57, 57, 60, 60, 63, 63, 64, 64, 70, 70, 75, 75, 79, 79, 82, 82, 83, 83, 87, 87, 87, 87, 90, 90, 91, 91, "…", 590, 590, 602, 602, 605, 605, 689, 689, 698, 698]}, "(ζ, ζ, 0)": {"ζ = 0": [-507, -183, -124, 0, 0, 0, 37, 42, 49, 53, 58, 59, 60, 61, 62, 62, 63, "…", 615, 693, 700, 715, 720], "ζ = 1/3*": [-302, -40, 39, 47, 53, 56, 57, 58, 60, 61, 62, 63, 65, 68, 68, "…", 606, 689, 696, 700, 706], "ζ = 1/2": [49, 49, 52, 52, 57, 57, 60, 60, 63, 63, 64, 64, 70, 70, 75, 75, 79, 79, 82, 82, 83, 83, 87, 87, 87, 87, 90, 90, 91, 91, "…", 590, 590, 602, 602, 605, 605, 689, 689, 698, 698]}, "(0, 0, ζ)": {"ζ = 0": [-507, -183, -124, 0, 0, 0, 37, 42, 49, 53, 58, 59, 60, 61, 62, 62, 63, "…", 615, 693, 700, 715, 720], "ζ = 1/4*": [-467, -254, -81, 13, 13, 30, 38, 40, 44, 51, 57, 60, 61, 62, 62, "…", 615, 694, 699, 716, 719], "ζ = 1/2": [-366, -366, -22, -22, 29, 29, 29, 29, 52, 52, 54, 54, 61, 61, 64, 64, 64, 64, 77, 77, 80, 80, 82, 82, 83, 83, 88, 88, 89, 89, "…", 574, 574, 601, 601, 615, 615, 696, 696, 717, 717]}}, "density_of_states": {"bin_width_cm-1": 40, "percent_of_modes": [1, 9, 17, 8, 8, 7, 7, 8, 7, 3, 4, 3, 4, 6, 3, 2, 0, 2], "percent_imaginary": 1.2}, "mean_frequency_cm-1": null, "zero_point_energy_meV_per_atom": null, "vibrational_entropy_J_per_K_mol_atoms": null, "isochoric_heat_capacity_J_per_K_mol_atoms": null}, "ground_state": {"method": "r²SCAN", "program": "our DFT code", "energy_above_hull_meV_per_atom": 0, "magnetic_order": "antiferromagnetic", "kind_of_order_is_decided_in_this_method": false}, "notes_on_the_results": {"notes": ["With so small a gap the electrons are smeared by 0.15 eV, as a metal's are, which can put some of them across it.", "The band gap in r²SCAN is too small for Born charges, so the LO–TO splitting is left out near Γ, and the top of each band of modes may be too low. So may the highest frequency, and any gap between the bands may be too wide or not be real.", "There are imaginary modes at 5 of the 8 wavevectors that were calculated. The lowest calculated mode is 507i cm⁻¹ at Γ. It has 93% of its kinetic energy on O. O moves furthest. So the crystal, as calculated, would distort at 0 K.", "At Γ the optical modes are at 507i, 183i, 124i, 37, 42, 49, 53, 58, 59, 60, 61, 62, 62, 63, 64, 65, 66, 71, 76, 78, 79, 83, 84, 84, 86, 88, 88 (×2), 89, 90, 93, 96, 97, 98, 99, 100, 101, 102, 102, 103, 105, 106, 106, 107, 107, 107, 111, 111, 112, 113, 118, 118, 119, 122, 123, 136, 141, 143, 146, 146, 148, 152, 157, 160, 160, 163, 163, 164, 165, 182, 182, 184, 187, 190, 195, 201, 203, 207, 208, 210, 212, 214, 214, 216, 219, 222, 224, 230, 231, 252, 253, 254, 255, 256, 257, 263, 264, 264, 268, 271, 275, 276, 277, 283, 284, 297, 298, 303, 306, 306, 307, 309, 317, 318, 319, 323, 324, 327, 328, 331, 333, 333, 336, 347, 350, 353, 358, 360, 362, 363, 365, 366, 377, 407, 411, 412, 420, 428, 434, 435, 440, 442, 453, 462, 465, 477, 485, 499, 504, 504, 507, 518, 521, 522, 527, 527, 529, 529, 531, 541, 547, 552, 555, 556, 563, 571, 573, 574, 574, 592, 608, 613, 615, 693, 700, 715 and 720 cm⁻¹.", "On the zone's boundary, where a wave doubles the cell, the lowest mode at each point is 366i cm⁻¹ at q = (0, 0, 1/2), 273i cm⁻¹ at q = (1/4, 0, 0), 213i cm⁻¹ at q = (1/4, 0, 1/2), 26i cm⁻¹ at q = (1/4, 1/4, 0), 43 cm⁻¹ at q = (1/4, 1/4, 1/2), 49 cm⁻¹ at q = (1/2, 0, 0) and 53 cm⁻¹ at q = (1/2, 0, 1/2).", "The sums over the modes don't count as values, since they need every mode to be real. With every imaginary mode, which is 1.2% of all, taken as a real one of the same size, the sums over the zone give a mean frequency of 271 cm⁻¹, a zero-point energy of 50.5 meV per atom, and at 298 K an entropy of 26.5 and a heat capacity of 21.0 J/(K·mol of atoms). The lowest gap in the spectrum runs from 396 to 407 cm⁻¹.", "In a magnet with a gap, an imaginary mode of over half the spectrum's highest frequency may mean that the electrons' calculated state is itself unstable, or nearly so, to another order of charges or orbitals. Its size may then be far off, and it needn't show that the real crystal distorts.", "The forces are those of its calculated antiferromagnetic order at 0 K.", "The dispersion's lines are in the reciprocal axes of the conventional cell, and run from Γ up to the wave that doubles the cell in which modes are counted, so each point also has the modes that are folded onto it. A point with * is interpolated, which is least sure for the lowest branches, and can make a real mode imaginary. The moments make some equivalent directions unlike. Each line is only one of those, and its indices don't say which. Without the LO–TO splitting, its longitudinal modes may be too low at ζ = 0, and any interpolated point is less sure. Only the lowest and the highest modes are listed, and … stands for the rest.", "The remaining notes are on the crystal's structure and ground state.", "The magnetic order is undecided, since the lowest states are too close to rank with confidence.", "A distortion to a lower symmetry shifts atoms by up to 0.05 Å, which is averaged out in the structure that is given.", "Without a U, the gap in r²SCAN of a compound with moments on an open d shell can be several times too narrow.", "The ground state leaves out spin–orbit coupling, which is strong on Ru, and can change or remove the moments, and with them the order and any gap."]}, "run_times": {"this_property": ["Our DFT code, r²SCAN single point, 54 runs (60 atoms, 64 k-points, spin-polarised): 8.8 to 41 min each on 16 vCPUs (AMD EPYC), summing to 28 h.", "Our DFT code, r²SCAN single point, 175 runs (spin-polarised): from 14 min (60 atoms, 64 k-points) to 1.7 h (120 atoms, 32 k-points) on 32 vCPUs, summing to 138 h.", "phonopy, phonon spectrum and thermal properties from given force constants (60 atoms): 5 s on 4 vCPUs (AMD EPYC).", "phonopy, phonon density of states from given force constants (60 atoms): 3 s on 4 vCPUs (AMD EPYC).", "phonopy, phonon dispersion from given force constants (60 atoms): 3 s on 4 vCPUs (AMD EPYC).", "Together these used 4855 vCPU-hours."]}}